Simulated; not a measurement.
{"formula": "InSb3S6", "space_group": "Cmc2_1", "property": "electric field gradients and quadrupole couplings", "method": {"name": "r²SCAN+rVV10", "program": "dft", "known_error": "In our tests on 74 crystals, 83 quadrupole couplings of various elements lay typically 10% from the measured ones, and within 25% four times in five, though small ones can be far off."}, "notes": ["The gradients are for atoms at rest. Vzz is the tensor's principal value of largest size. A coupling is the size of eQVzz/h, for the isotope's tabulated quadrupole moment Q (Stone, IAEA, INDC(NDS)-0833, 2021). A site's number counts its element's sites in the structure's order.", "Spin–orbit coupling is left out, which can move the gradients at and beside In and Sb. In our tests it moved some heavy elements' by next to nothing, and Bi's in Bi₂Se₃ by over half.", "The remaining notes are on the crystal's structure and ground state.", "The gap in r²SCAN+rVV10 is typically 20 to 30% too narrow, by our tests."], "caution": "Some of these results are doubtful; see the notes after them.", "structure": {"cell": {"a": 11.23, "b": 13.914, "c": 6.685}, "sites": [["In", "4a", 0, 0.2191, 0], ["Sb", "4a", 0, 0.3862, 0.4744], ["Sb", "8b", 0.1842, 0.1175, 0.3805], ["S", "4a", 0, 0.0547, 0.1574], ["S", "4a", 0, 0.2243, 0.6381], ["S", "8b", 0.1585, 0.4633, 0.6874], ["S", "8b", 0.1765, 0.2737, 0.1922]], "relaxed_in": "r²SCAN+rVV10", "starting_structure": "a calculated one from the Alexandria database"}, "values": {"sites": {"In": {"Vzz_1e21_V_per_m2": 8.57, "asymmetry": 0.83, "isotope": "115In", "quadrupole_coupling_size_MHz": 160, "highest_NQR_line_MHz": 25.1}, "Sb1": {"Vzz_1e21_V_per_m2": -13.4, "asymmetry": 0.24, "Vzz_axis": "at 59° to its shortest bond (to S)", "isotope": "121Sb", "quadrupole_coupling_size_MHz": 176, "highest_NQR_line_MHz": 52.1}, "Sb2": {"Vzz_1e21_V_per_m2": -17.8, "asymmetry": 0.86, "Vzz_axis": "at 50° to its shortest bond (to S)", "isotope": "121Sb", "quadrupole_coupling_size_MHz": 234, "highest_NQR_line_MHz": 63.2}, "S1": {"Vzz_1e21_V_per_m2": -3.74, "asymmetry": 0.9, "isotope": "33S", "quadrupole_coupling_size_MHz": 6.28, "highest_NQR_line_MHz": 3.54}, "S2": {"Vzz_1e21_V_per_m2": -12.6, "asymmetry": 0.72, "isotope": "33S", "quadrupole_coupling_size_MHz": 21.1, "highest_NQR_line_MHz": 11.4}, "S3": {"Vzz_1e21_V_per_m2": 12.6, "asymmetry": 0.72, "isotope": "33S", "quadrupole_coupling_size_MHz": 21.1, "highest_NQR_line_MHz": 11.4}, "S4": {"Vzz_1e21_V_per_m2": 10.1, "asymmetry": 0.91, "isotope": "33S", "quadrupole_coupling_size_MHz": 17.0, "highest_NQR_line_MHz": 9.59}}}, "ground_state": {"method": "r²SCAN+rVV10", "program": "dft", "energy_above_hull_meV_per_atom": 107, "magnetic_order": "none"}, "notes_on_the_results": {"notes": ["By Löwdin's projections, Sb1's p orbital along the axis of Vzz holds 0.87 electrons, and the two across it 0.72 each on average; Sb2's p orbital along the axis of Vzz holds 0.87 electrons, and the two across it 0.72 each on average. These counts move charge from anions to cations, so they compare only between sites with like neighbours, and to about 0.03 electron. In our tests an imbalance of under 0.2 electron followed the gradient poorly.", "Where the asymmetry is near 1, Vzz's sign and axis say little."]}, "run_times": {"this_property": ["r²SCAN+rVV10 single point with electric field gradients (20 atoms, 90 k-points): 19 s on 16 vCPUs (AMD EPYC).", "r²SCAN+rVV10 single point (20 atoms, 90 k-points): 26 s on 16 vCPUs (AMD EPYC).", "Together these used 12 vCPU-minutes."]}}